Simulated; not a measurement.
{"step": "CHCHCHCO* → CCHCHCO* + H*", "face": "Ru(0001)", "about": "Part of a network of reactions for the thermal atomic layer deposition of Ru on itself. The slab was cut from the crystal at rev-vdW-DF2's lattice (a = 2.711, c = 4.276 Å), and is 6.4 Å thick, with its lowest 50% of atoms held. In rev-vdW-DF2's tests of this slab with Cl, CO and an adatom, a finer k-mesh than the energies' moved an energy of adsorption by up to 0.01 eV (0.5%), a wider cell (where the site was the same) by 0.01 eV (0.6%), and more held layers by 0.07 eV (3.3%), where the percentages are of those energies' mean size.", "method": "Plane-wave PAW DFT in our DFT code. rev-vdW-DF2 made the structures and vibrations, from starts that learned potentials proposed, and r²SCAN+rVV10, optB88-vdW and RPBE are single points on those structures. optB88-vdW is close kin to rev-vdW-DF2, so their agreement shows little, and RPBE has no dispersion, so it binds large fragments too weakly. A star marks what is adsorbed. Each fragment is alone in its cell on a clean face, where a film that grows is crowded and rough. Energies are electronic, with no zero-point energy unless they say so. The slab is Ru64, with its lowest 32 atoms held, in a cell of 1.02 nm² by 22.5 Å, with a dipole correction. Its k-mesh is 2×2 shifted for structures and 3×3 shifted for energies, which are extrapolated from a Gaussian smearing of 0.2 eV. Each energy had a search for lower electronic states. rev-vdW-DF2's also tested for a magnet, and the other methods have spin only where it found one. Wavenumbers are with the slab held still, so by the reduced mass the stretch of a bond to one of its atoms is too low, by up to about half where that atom is much the lighter. Reactants and products are each at their lowest found, and apart, from runs that aren't among those timed here. Atoms count as bonded within 1.22 times the sum of their covalent radii plus 0.1 Å, and hollows of different stacking aren't told apart.", "search": "The learned potential PET-MAD began 18 scans and 40 guesses with the bonds half made, and refined the lowest, which it also tried at 24 other places. Another learned potential climbed from 32 copies of the lowest tops. DFT tried 1 of the lowest paths, and a lower one may exist. Moves between sites and conformers are taken to be faster than the step. One calculator jumped between all these structures, which is the likely cause of any warning on its trajectory's energy.", "known_errors": ["Against 15 barriers of small molecules on Ru, Rh, Ir and NiAl, derived from measurements (three are those of functionals that match molecular beams, one of them RPBE), the mean absolute error was 0.41 eV (46% of the mean size) in rev-vdW-DF2, 0.50 (55%) in r²SCAN+rVV10, 0.35 (39%) in optB88-vdW and 0.16 (18%) in RPBE. On average rev-vdW-DF2 put the 7 from the gas 0.56 eV (77%) too low, the 5 splittings on the surface 0.29 eV (31%) too low and the 3 recombinations 0.28 eV (22%) too high. In rev-vdW-DF2, 29 differences between them of over 0.2 eV (0.87 on average) were 58% off, and 86% had the right sign. So rev-vdW-DF2 missed our pass mark (0.2 eV and 25%, with differences under 50% off and 85% right in sign). RPBE met it. Trends between faces are barely tested. No measured case had a halogen, a precursor or a large ligand, or was on Mo or a silicide.", "A random 162 steps were searched again on PET-MAD alone, about three times as hard and from another seed. In rev-vdW-DF2 its top was over 0.1 eV lower (about 14% of a typical barrier) in 24, and that much higher in 11. Only 10 of the lower ones were converged saddles that lead to the products, and those were at most 0.5 eV lower.", "As a test of the program alone, VASP made r²SCAN+rVV10 single points on the same structures for 1099 steps of smaller fragments without spin. Its barriers differed from our DFT code's by a mean 0.004 eV (0.6% of their mean size), and by at most 0.03."], "outcome": "The top is a saddle that was converged on DFT's forces, with a negative curvature along its mode. DFT relaxations from its two sides gave the structures before and after it. Those could stop at 0.05 eV/Å, so either may be a shelf and no true minimum.", "top_above_the_reactants_eV": {"rev-vdW-DF2": 0.26, "r²SCAN+rVV10": 0.26, "optB88-vdW": 0.29, "RPBE": 0.28, "range": "0.03 eV, 11% of their mean size (0.03 eV without RPBE)"}, "reaction_energy_eV": {"rev-vdW-DF2": -0.36, "r²SCAN+rVV10": -0.41, "optB88-vdW": -0.34, "RPBE": -0.34, "range": "0.07 eV, 19% of their mean size (0.07 eV without RPBE)", "signs": "agree"}, "rates": {"about": "By transition-state theory, at kT/h over the highest in free energy of the top and the two sides, with no tunnelling, diffusion or count of equivalent paths. Where two fragments meet, a constant is per site, and is to be multiplied by both coverages. The adsorbate's atoms vibrate harmonically on a rigid slab, with imaginary modes and those under 50 cm⁻¹ raised to that, which understates the entropy of what is loosely bound.", "°C": [200, 300, 400], "forward": {"rev-vdW-DF2_zero_point_change_to_the_top_eV": -0.11, "rev-vdW-DF2_prefactor_over_the_top_at_300_°C_per_s": "1.2e+13", "log10_rate_constant_per_s": {"rev-vdW-DF2": [11.4, 11.7, 12.0], "r²SCAN+rVV10": [11.4, 11.7, 12.0], "optB88-vdW": [11.1, 11.5, 11.8], "RPBE": [11.2, 11.6, 11.9], "range": [0.3, 0.2, 0.2], "range_without_RPBE": [0.3, 0.2, 0.2]}}, "backward": {"rev-vdW-DF2_zero_point_change_to_the_top_eV": -0.02, "rev-vdW-DF2_prefactor_over_the_top_at_300_°C_per_s": "1.3e+13", "log10_rate_constant_per_s": {"rev-vdW-DF2": [6.6, 7.8, 8.6], "r²SCAN+rVV10": [6.1, 7.4, 8.3], "optB88-vdW": [6.6, 7.8, 8.6], "RPBE": [6.7, 7.9, 8.7], "range": [0.6, 0.5, 0.4], "range_without_RPBE": [0.5, 0.4, 0.3]}}}, "in_rev-vdW-DF2": {"apart": {"CHCHCHCO*": "C to 3 Ru (×2); H to 1 Ru; C to 1 Ru (×2); O to 1 Ru", "CCHCHCO*": "C to 3 Ru (×2); C to 1 Ru (×2); O to 1 Ru", "H*": "H to 3 Ru"}, "along_the_path": {"before": {"eV_against_the_top_on_the_structures_mesh": -0.28, "parting_C1–H2_Å": 1.16, "bonded": "C to 3 Ru (×2); H to 1 Ru; C to 1 Ru (×2); O to 1 Ru"}, "top": {"eV_against_the_top_on_the_structures_mesh": 0.0, "parting_C1–H2_Å": 1.59, "bonded": "C to 3 Ru (×2); H to 1 Ru; C to 1 Ru (×2); O to 1 Ru"}, "after": {"eV_against_the_top_on_the_structures_mesh": -0.58, "parting_C1–H2_Å": 3.14, "bonded": "C to 3 Ru (×2); H to 3 Ru; C to 1 Ru (×2); O to 1 Ru"}}, "at_the_top": {"bonds_to_the_slab_Å": {"C1–Ru(s)": [2.0, 2.03, 2.1], "H2–Ru(s)": [1.68], "C3–Ru(s)": [2.25], "C5–Ru(s)": [2.35], "C7–Ru(s)": [2.1, 2.29, 2.4], "O8–Ru(s)": [2.08]}, "own_bonds_Å": {"C1–C3": 1.43, "C3–H4": 1.09, "C3–C5": 1.47, "C5–H6": 1.09, "C5–C7": 1.44, "C7–O8": 1.3}, "bader_charge_e": -1.05, "bader_charges_e": {"C1": -0.43, "H2": -0.04, "C3": -0.07, "H4": 0.07, "C5": -0.09, "H6": 0.07, "C7": 0.46, "O8": -1.02}, "work_function_eV": {"clean": 5.3, "with_it": 4.99}, "d_band_centre_of_the_bonded_atoms_when_clean_eV": -1.46, "largest_move_of_a_slab_atom_Å": 0.14, "wavenumbers_cm-1": "802i 135 208 234 327 353 355 375 446 501 534 558 699 756 825 970 1046 1149 1229 1311 1363 1809 3053 3069", "structure_Å": "C1 0.00 0.00 1.33; H2 -1.22 -0.92 1.78; C3 1.16 -0.15 2.15; H4 1.30 -0.96 2.86; C5 1.94 1.09 2.26; H6 2.69 1.22 3.04; C7 1.26 2.22 1.68; O8 1.39 3.46 2.05; Ru(s) -1.37 -0.81 0.11; Ru(s) -0.01 1.64 0.12; Ru(s) 1.42 -0.81 0.02; Ru(s) 2.75 1.53 0.09; Ru(s) 1.37 3.95 0.02"}}, "run_times": ["a search for a fragment's poses with the learned potential PET-MAD (72 atoms): 388 s on 16 vCPUs (AMD EPYC).", "a search for a step's saddles with the learned potential PET-MAD (72 atoms): 766 s on 16 vCPUs (AMD EPYC).", "rev-vdW-DF2 search for a saddle and its ends in our DFT code, with the learned potential PET-MAD choosing the steps (72 atoms): 395 s on 16 vCPUs (AMD EPYC).", "rev-vdW-DF2 relaxation of a slab in our DFT code (64 atoms): 29 s on 16 vCPUs (AMD EPYC).", "rev-vdW-DF2 single point on a slab in our DFT code, with a search for lower electronic states, 3 runs (64 to 72 atoms): 16 to 344 s each on 16 vCPUs (AMD EPYC).", "r²SCAN+rVV10 single point on a slab in our DFT code, with a search for lower electronic states, 2 runs (64 to 72 atoms): 130 to 195 s each on 16 vCPUs (AMD EPYC).", "optB88-vdW single point on a slab in our DFT code, with a search for lower electronic states, 2 runs (64 to 72 atoms): 32 to 76 s each on 16 vCPUs (AMD EPYC).", "RPBE single point on a slab in our DFT code, with a search for lower electronic states, 2 runs (64 to 72 atoms): 24 to 70 s each on 16 vCPUs (AMD EPYC).", "searches for saddles and their ends with a learned potential, and not DFT (72 atoms): 16 s on one shared H100.", "rev-vdW-DF2 force constants of an adsorbate by finite differences in our DFT code, 2 runs (72 atoms): 452 to 470 s each on 16 vCPUs (AMD EPYC)."]}